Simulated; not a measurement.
{"formula": "Li2(OH)I", "space_group": "Pnma", "property": "point defect", "of": {"defect": "H vacancy"}, "method": {"name": "r²SCAN supercell at one k-point, searched from several starting structures in PBEsol, corrected for its size, and set against HSE06's band edges", "program": "VASP 6.6.1, with our DFT code for the band edges and the permittivity, and pydefect 0.10.1 for the correction"}, "notes": ["Charges from +3 to −1 were calculated, in a supercell of 80 atoms whose images lie 12.3 Å apart. There, at one mean-value k-point, away from Γ, VASP relaxed eleven defect structures with PBEsol, and then, with r²SCAN, the best at each charge that the defect held. A relaxation stops, often at its first step in the second functional, once it is predicted to gain under 4 meV more in the first or 8 meV in the second, and that gain is counted. One that runs out of steps may have up to 50 meV left. The size correction (after Kumagai and Oba) uses a static permittivity of 4.3 to 5.0 by axis.", "The remaining notes are on the crystal's structure and ground state.", "The gap in r²SCAN is typically 20 to 30% too narrow, by our tests.", "With spin–orbit coupling a gap in r²SCAN is usually too narrow, so it needn't be nearer the real one than the gap without."], "caution": "Some of these results are doubtful; see the notes after them.", "values": {"host_band_gap_eV": 5.45, "stable_charges": [1, 0, -1], "transition_levels": [{"charges": "+1/0", "above_valence_band_eV": 1.38, "below_conduction_band_eV": 4.07}, {"charges": "0/-1", "above_valence_band_eV": 2.32, "below_conduction_band_eV": 3.13}], "formation_energy_with_fermi_level_at_valence_band_top_eV": {"+1": 0.73, "0": 2.11, "-1": 4.43}, "formation_energy_with_fermi_level_in_mid_gap_eV": 1.7, "growth_for_these_energies": {"favours_the_defect": "most", "chemical_potentials_from_elements_at_0_K_eV": {"H": -0.82}, "in_equilibrium_with": ["I₂ gas at 1000 K and 1 bar", "solid Li₂O from the Materials Project"]}, "opposite_growth": {"chemical_potentials_from_elements_at_0_K_eV": {"H": -0.71}, "in_equilibrium_with": ["H₂ gas at 1000 K and 1 bar"], "adds_to_formation_energy_eV": 0.11}, "unpaired_electrons": {"+1": 0, "0": 1, "-1": 0}, "capture_of_a_carrier": {"charge_before": 0, "captures": "electron", "zero_phonon_line_eV": 3.13, "relaxation_energy_eV": 1.01, "mean_phonon_energy_meV": 58, "huang_rhys_factor": null, "classical_barrier_to_nonradiative_capture_eV": 1.12, "emission_peak_if_radiative_eV": 2.12, "emission_width_at_300_K_eV": 0.63}}, "structure": {"cell": {"a": 10.335, "b": 5.556, "c": 6.664}, "sites": [["Li", "8d", 0.1095, 0.0004, 0.061], ["O", "4c", 0.4804, 0.25, 0.4177], ["H", "4c", 0.4499, 0.25, 0.2804], ["I", "4c", 0.3258, 0.25, 0.9154]], "relaxed_in": "r²SCAN", "starting_structure": "a calculated one from the Materials Project"}, "ground_state": {"method": "r²SCAN", "program": "our DFT code", "energy_above_hull_meV_per_atom": 0, "magnetic_order": "none"}, "notes_on_the_results": {"notes": ["Aligned by the mean electrostatic potential, HSE06's valence-band top lies 0.39 eV below r²SCAN's, and its conduction-band bottom 0.08 eV above r²SCAN's, whose gap is 4.97 eV with the supercell's settings. These values leave out spin–orbit coupling, which narrows the ground state's gap by 0.24 eV. Unless it is said below, a deep level stays put while those edges move, so its depth changes by that edge's shift.", "At a charge of −1, its nearest O (at first 0.97 Å away) moves about 0.25 Å outwards. At a charge of 0, with one unpaired electron and 81% of the atoms' spin on one O, its nearest O (at first 0.97 Å away) moves about 0.15 Å inwards. At a charge of +1, one I atom nearby moves 1.4 Å towards the site, and then has 1 O at 1.97 Å.", "At a charge of 0 the defect can capture an electron from the conduction-band bottom, which frees 3.13 eV. The atoms then move, by 8.4 amu^½ Å in mass-weighted distance, and give 1.01 eV to phonons, so the emission peaks at 2.12 eV. Of that relaxation, 0.27 eV is the correction for the cell's size, mostly for the ions' polarisation beyond it. The motion and its forces are only those within the cell. By the forces that set off that motion, the phonons' mean energy is 58 meV, and so the Huang–Rhys factor is 17. That makes the band 0.57 eV wide at half its height in the cold, and 0.63 eV at 300 K. The two states' parabolas cross 1.1 eV up, which is the classical barrier to capture without light. Any error in HSE06's gap passes into these energies. Stiff modes rule the phonons' mean energy, and far softer ones the atoms' motion, so that Huang–Rhys factor can't be trusted. In our tests in GaN, this method's emission peaks were 0.15 to 0.9 eV too low.", "These numbers aren't settled, and are only for information. With the Fermi level at the valence-band top, the formation energy came out at 1.60 eV at a charge of +2.", "With the Fermi level at the valence-band top, the formation energy is 2.94 eV at a charge of +3. By these runs that charge is never stable, and in a larger cell the defect may not keep it.", "H₂, I₂ and O₂ are taken as no richer than at 1000 K and 1 bar, and all else is at 0 K. With the Fermi level less than 1.02 eV below the conduction-band bottom its energy is below zero, so it would form until it had pushed the Fermi level back.", "Only the nearest neighbours are listed, so longer bonds may be left out. HSE06 often makes so wide a gap too narrow, by a few tenths of an eV or, in the widest, by over 2 eV, so levels may lie further from one edge or both than is given, and one just inside the true gap may be missed. The edges' error also passes into the formation energies of charged states, and of those with a shallow or localised carrier.", "The remaining notes are on the crystal's structure and ground state.", "The competing phase LiI in space group P6_3mc has its ions in tetrahedra, and isn't the usual form, which is rock salt."], "on_the_method": {"known_error": "This sort of defect wasn't checked systematically, but donors' levels deeper than 0.1 eV were 0.4 eV from measured ones on average, and anion vacancies' 0.6 eV; formation energies were 0.5 eV off for Schottky and Frenkel pairs, nearly all in halides, and a like calculation of neutral oxygen vacancies was 0.8 eV off."}}, "run_times": {"this_property": ["Our DFT code, r²SCAN single point (20 atoms, 24 k-points): 11 s on 4 vCPUs (AMD EPYC).", "Our DFT code, HSE06 single point with band energies (20 atoms, 18 k-points, bands at 2 k-points): 52 s on 16 vCPUs (AMD EPYC).", "Our DFT code, r²SCAN single point with band energies (20 atoms, 64 k-points, bands at 4 k-points): 17 s on 4 vCPUs (AMD EPYC).", "Our DFT code, r²SCAN DFPT Γ-point phonons, permittivity and Born charges with their ground state (20 atoms, 24 k-points, further k-points of its own for the field's response): 28 s on 16 vCPUs (AMD EPYC).", "pydefect, finite-size charge corrections, 14 runs: 2 to 3 s each on 4 vCPUs, summing to 32 s.", "Its runs, timed or not, include those on the perfect crystal, and any on an element, but not those behind its hull of competing phases."]}}